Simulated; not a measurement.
{"material": "amorphous SiO₂/largely crystalline HfO₂ with an oxide layer of 75% Po and 25% Ra", "family": "dipole layers between amorphous silica and largely crystalline hafnia", "design": {"dopant": "Ra", "codopant": "Po", "share": 75}, "added_cations_1e14_per_cm2": {"Po": 5.44, "Ra": 1.81}, "method": "Learned potentials made this structure. NEP89 quenched the two films, and PET-MAD relaxed them, and then, with every mass set to 25 u, melted the middle of the stack at 5000 K, held it at 3200 K for 4.5 ps, cooled it to 1400 K in 9 ps and then to 100 K, and relaxed it. r²SCAN at 500 eV (PAW, Γ point, dipole correction) then relaxed it for up to 12 steps, towards 0.12 eV/Å. Atoms tagged 0 stayed where the potentials put them, and those tagged 2 moved as one body. The undoped stacks' and crystalline oxides' values were calculated beforehand in the DFT code, with the same PAW files. A threshold shift is the vacuum step of a blank, which is the same stack with a layer of HfO₂, less this stack's.", "check_against_measurements": "This method missed its check: for six elements, differences between mean shifts were 0.32 V off, where 0.25 was allowed and predicting no change gives 0.44. That supports a large change's direction, and not its size. The other quantities are unchecked. No measured shift was compared for Po. No measured shift was compared for Ra.", "limits": "There is no silicon channel, gate metal or fixed charge, and the layer was put at the interface by hand. The potentials have no explicit long-range electrostatics. PET-MAD's energies favour large dipoles more than r²SCAN's do, so it probably exaggerates differences between layers. The slab's free faces can set its gap. The melt's height is fixed by an assumed volume for each oxide, which the added thickness mostly repeats.", "note": "This is one small glass. Its step scatters from glass to glass by 0.6 to 1.2 V, depending on the layer, so only the mean of many is a prediction. A state's shares are as the DFT code divides it among the atoms, and another division would give other shares.", "zero_of_the_shifts": "The blank only adds HfO₂ to HfO₂, which should shift nothing, yet its vacuum step lies 0.26 ± 0.05 V from that of the stack with no layer, for an unknown cause. So the zero of these shifts is unsure by about that much, and those from the blank were mostly more negative than the measured ones.", "threshold_shift_of_all_cells_V": {"mean": -1.266, "standard_error": 0.074, "cells": 126, "mean_from_the_stack_with_no_layer": -0.997}, "r2SCAN": {"vacuum_step_hafnia_less_silica_eV": -0.667, "slab_gap_eV": 2.461, "highest_filled_state_shares": {"O": 0.94, "Si": 0.0, "Hf": 0.04, "Po": 0.01, "Ra": 0.0}, "lowest_empty_state_shares": {"O": 0.48, "Si": 0.02, "Hf": 0.01, "Po": 0.49, "Ra": 0.0}, "threshold_shift_V": -1.155, "largest_force_left_eV_per_angstrom": 0.672, "dopants": {"Po": {"effective_coordination_number": 3.41, "oxygen_bond_angstrom": 2.081, "share_of_its_oxygens_on_Si": 0.35, "share_of_its_oxygens_on_Hf": 0.75}, "Ra": {"effective_coordination_number": 6.42, "oxygen_bond_angstrom": 2.777, "share_of_its_oxygens_on_Si": 0.36, "share_of_its_oxygens_on_Hf": 0.79}}, "Si_O_Si_bridges": 42, "oxygens_on_one_Si": 13, "O_O_bonds": 0}, "structure_from_the_learned_potentials": {"cell_angstrom": [10.5, 10.5, 30.0], "elements": "O O Si O O O O O O Si Si Si Si O O Si O Si O O O Si Si O O Si O O Si O O O O Si O Si Si O O Si O O O O O O O O Si O O O Si O O O O Si Si Si Si O Si Si O O O O O Si O O Hf O O Hf O Hf Hf O O O Hf Hf O O Hf O Hf O Hf O O O Hf O Hf O O O O O Hf O O O O O O O O O O O O O O O O Hf O O Hf Hf O O O Hf O O Hf Hf O O O Hf O O Hf Hf O Hf Hf Hf O O Po Po O O O O O Po Po O Ra O Po Po O Ra O O O O", "tags": "1100100101001000111011101110101010011110011010010110010101100001001110102121212121212111222222121111122122221112111121111112112222112222122121221111111111111111111111", "positions_angstrom": [[2.643, 3.286, 11.718], [4.352, 8.615, 9.997], [0.344, 5.976, 6.296], [9.718, 9.804, 5.484], [6.2, 4.66, 10.653], [4.152, 6.838, 7.982], [7.251, 0.693, 5.368], [3.492, 5.487, 12.741], [0.529, 8.757, 7.603], [8.367, 10.139, 10.771], [0.458, 9.596, 8.975], [3.5, 6.407, 6.555], [8.165, 4.645, 17.034], [6.832, 5.11, 6.846], [0.654, 3.058, 8.027], [5.507, 4.121, 6.714], [7.041, 10.303, 9.85], [8.825, 7.645, 12.427], [8.045, 5.669, 9.224], [6.113, 8.684, 7.988], [2.589, 2.073, 9.557], [5.018, 3.92, 9.785], [7.737, 5.123, 10.694], [4.323, 5.068, 6.099], [10.392, 7.656, 11.98], [1.325, 7.592, 11.202], [7.372, 3.219, 17.318], [5.189, 3.599, 8.222], [1.042, 2.064, 9.221], [5.562, 2.706, 5.842], [5.326, 2.087, 15.103], [8.28, 10.356, 7.572], [8.631, 1.091, 11.473], [6.818, 10.139, 8.255], [4.544, 0.043, 5.452], [3.432, 1.923, 11.006], [5.513, 9.672, 17.023], [9.882, 2.777, 13.124], [9.573, 9.598, 9.859], [5.759, 1.071, 6.005], [3.595, 9.379, 7.603], [4.844, 9.313, 12.556], [8.609, 3.831, 11.145], [9.48, 6.137, 7.225], [3.755, 4.891, 10.065], [8.721, 3.647, 7.576], [3.735, 7.748, 5.594], [1.343, 8.574, 9.893], [0.486, 8.895, 5.969], [0.199, 2.38, 10.57], [8.049, 6.333, 11.739], [1.92, 6.02, 6.773], [4.563, 8.34, 8.407], [6.423, 8.317, 16.591], [1.916, 9.595, 5.524], [8.738, 2.75, 19.886], [0.292, 7.362, 5.399], [3.729, 9.25, 11.369], [9.447, 2.487, 11.562], [8.717, 0.44, 6.1], [3.476, 9.358, 5.974], [0.119, 4.393, 5.817], [10.071, 3.192, 6.811], [2.799, 4.917, 11.377], [9.642, 1.796, 6.099], [0.574, 0.648, 8.599], [2.576, 8.263, 11.99], [4.376, 1.733, 12.709], [4.354, 9.7, 15.866], [8.234, 5.179, 7.713], [8.13, 9.022, 11.934], [5.866, 0.78, 7.602], [6.681, 5.871, 23.105], [8.919, 8.216, 19.032], [4.932, 6.984, 22.814], [2.169, 9.238, 16.031], [6.679, 4.498, 24.577], [2.526, 5.724, 14.664], [1.433, 3.207, 24.205], [6.784, 0.049, 14.404], [3.183, 4.498, 24.576], [0.945, 7.788, 20.163], [8.432, 8.458, 24.201], [1.863, 3.559, 17.713], [1.434, 9.713, 22.618], [6.507, 0.473, 17.182], [8.225, 4.647, 20.452], [10.032, 5.55, 20.926], [3.18, 5.871, 23.102], [3.181, 9.748, 24.577], [10.182, 0.624, 23.101], [10.182, 4.501, 24.578], [3.182, 2.057, 24.632], [6.682, 7.307, 24.63], [0.019, 7.069, 18.678], [1.433, 4.462, 22.621], [1.72, 9.594, 20.504], [6.511, 8.668, 20.389], [8.616, 0.396, 18.82], [5.023, 1.346, 19.257], [6.818, 5.855, 21.003], [8.43, 4.462, 22.622], [8.432, 3.207, 24.204], [6.864, 0.626, 20.851], [10.182, 2.059, 24.629], [3.181, 7.307, 24.627], [4.932, 1.736, 22.814], [10.182, 7.31, 24.629], [0.656, 10.475, 15.613], [3.115, 3.528, 14.49], [3.471, 8.6, 20.447], [8.43, 9.712, 22.617], [2.575, 1.932, 16.642], [4.775, 9.318, 18.381], [0.134, 2.49, 17.559], [3.219, 0.603, 21.026], [8.431, 6.987, 22.813], [1.054, 5.319, 18.66], [0.774, 5.203, 13.835], [4.805, 0.159, 13.978], [3.142, 5.575, 20.993], [6.293, 3.48, 19.985], [7.084, 1.789, 19.027], [6.681, 0.622, 23.104], [3.65, 3.879, 18.726], [4.623, 5.854, 15.293], [10.181, 9.75, 24.57], [1.433, 8.458, 24.201], [4.931, 9.709, 22.62], [1.433, 1.739, 22.814], [8.294, 9.549, 20.431], [1.401, 4.817, 20.548], [4.933, 4.46, 22.619], [6.682, 2.057, 24.63], [6.682, 9.748, 24.576], [4.932, 8.455, 24.203], [2.041, 4.938, 16.359], [8.431, 1.738, 22.813], [3.181, 0.622, 23.105], [4.925, 9.951, 20.374], [1.431, 6.987, 22.812], [10.421, 1.532, 19.273], [10.181, 5.873, 23.105], [4.933, 3.206, 24.203], [7.201, 5.778, 16.302], [1.251, 0.067, 18.85], [4.88, 3.561, 13.563], [4.314, 2.924, 20.393], [4.883, 2.472, 10.471], [1.61, 5.985, 10.974], [9.368, 4.375, 15.936], [7.309, 3.454, 14.089], [2.319, 7.716, 14.911], [1.604, 1.822, 14.923], [6.25, 6.978, 14.977], [0.85, 8.146, 17.217], [9.052, 9.342, 16.483], [2.767, 0.254, 14.358], [9.335, 4.708, 13.886], [7.35, 1.84, 15.373], [1.354, 2.936, 19.915], [4.946, 6.617, 19.309], [3.178, 0.277, 11.139], [8.639, 5.32, 18.437], [8.62, 7.405, 14.023], [10.196, 0.187, 20.983]]}, "structure_after_r2SCAN": {"cell_angstrom": [10.5, 10.5, 30.0], "elements": "O O Si O O O O O O Si Si Si Si O O Si O Si O O O Si Si O O Si O O Si O O O O Si O Si Si O O Si O O O O O O O O Si O O O Si O O O O Si Si Si Si O Si Si O O O O O Si O O Hf O O Hf O Hf Hf O O O Hf Hf O O Hf O Hf O Hf O O O Hf O Hf O O O O O Hf O O O O O O O O O O O O O O O O Hf O O Hf Hf O O O Hf O O Hf Hf O O O Hf O O Hf Hf O Hf Hf Hf O O Po Po O O O O O Po Po O Ra O Po Po O Ra O O O O", "tags": "1100100101001000111011101110101010011110011010010110010101100001001110102121212121212111222222121111122122221112111121111112112222112222122121221111111111111111111111", "positions_angstrom": [[2.659, 3.322, 11.697], [4.35, 8.586, 10.003], [0.344, 5.976, 6.296], [9.718, 9.804, 5.484], [6.234, 4.558, 10.64], [4.152, 6.838, 7.982], [7.251, 0.693, 5.368], [3.538, 5.519, 12.708], [0.529, 8.757, 7.603], [8.365, 10.126, 10.771], [0.458, 9.596, 8.975], [3.5, 6.407, 6.555], [8.594, 4.401, 17.061], [6.832, 5.11, 6.846], [0.654, 3.058, 8.027], [5.507, 4.121, 6.714], [7.039, 10.314, 9.851], [8.826, 7.584, 12.355], [8.066, 5.635, 9.233], [6.113, 8.684, 7.988], [2.604, 2.085, 9.54], [5.018, 3.863, 9.795], [7.748, 5.057, 10.69], [4.323, 5.068, 6.099], [10.366, 7.585, 11.86], [1.318, 7.555, 11.139], [7.868, 2.946, 17.294], [5.189, 3.599, 8.222], [1.059, 2.058, 9.209], [5.562, 2.706, 5.842], [5.324, 2.174, 15.079], [8.28, 10.356, 7.572], [8.658, 1.065, 11.496], [6.818, 10.139, 8.255], [4.544, 0.043, 5.452], [3.39, 1.871, 11.03], [5.893, 9.493, 16.895], [9.946, 2.727, 13.123], [9.573, 9.598, 9.852], [5.759, 1.071, 6.005], [3.595, 9.379, 7.603], [4.735, 9.308, 12.598], [8.671, 3.805, 11.15], [9.48, 6.137, 7.225], [3.801, 4.893, 10.052], [8.721, 3.647, 7.576], [3.735, 7.748, 5.594], [1.352, 8.558, 9.856], [0.486, 8.895, 5.969], [0.226, 2.352, 10.565], [8.016, 6.27, 11.733], [1.92, 6.02, 6.773], [4.563, 8.34, 8.407], [6.543, 8.142, 16.076], [1.916, 9.595, 5.524], [9.427, 2.405, 19.68], [0.292, 7.362, 5.399], [3.688, 9.228, 11.363], [9.49, 2.452, 11.57], [8.717, 0.44, 6.1], [3.476, 9.358, 5.974], [0.119, 4.393, 5.817], [10.071, 3.192, 6.811], [2.833, 4.944, 11.355], [9.642, 1.796, 6.099], [0.574, 0.648, 8.599], [2.527, 8.23, 11.97], [4.123, 1.625, 12.728], [4.57, 9.824, 16.032], [8.234, 5.179, 7.713], [8.134, 8.973, 11.898], [5.866, 0.78, 7.602], [7.352, 5.58, 23.025], [9.195, 7.806, 18.912], [5.603, 6.694, 22.734], [2.386, 9.264, 16.438], [7.351, 4.208, 24.497], [2.675, 5.832, 14.751], [2.104, 2.917, 24.125], [6.755, 0.293, 14.009], [3.854, 4.208, 24.496], [1.032, 7.865, 20.289], [9.103, 8.167, 24.121], [2.502, 3.494, 17.644], [2.106, 9.422, 22.538], [7.024, 0.194, 16.962], [8.872, 4.263, 20.423], [10.687, 5.238, 20.84], [3.852, 5.58, 23.023], [3.852, 9.458, 24.497], [10.853, 0.334, 23.021], [10.853, 4.21, 24.498], [3.853, 1.767, 24.552], [7.353, 7.017, 24.55], [0.406, 6.768, 18.816], [2.104, 4.172, 22.541], [2.314, 9.371, 20.422], [7.126, 8.374, 20.496], [9.243, 0.039, 18.682], [5.669, 1.053, 19.184], [7.519, 5.517, 20.928], [9.101, 4.172, 22.542], [9.103, 2.916, 24.125], [7.546, 0.32, 20.732], [10.853, 1.769, 24.549], [3.852, 7.016, 24.548], [5.603, 1.445, 22.735], [10.853, 7.02, 24.549], [0.727, 10.38, 16.072], [2.941, 3.535, 14.422], [4.004, 8.329, 20.332], [9.101, 9.422, 22.537], [3.049, 1.853, 16.532], [5.525, 8.965, 18.347], [0.702, 2.4, 17.343], [3.876, 0.36, 20.941], [9.102, 6.696, 22.734], [1.827, 5.259, 18.76], [0.884, 5.478, 13.862], [4.681, 0.122, 14.048], [3.801, 5.198, 20.919], [7.0, 3.123, 19.969], [7.72, 1.438, 18.891], [7.352, 0.331, 23.025], [4.34, 3.608, 18.598], [4.796, 5.482, 15.188], [10.852, 9.46, 24.491], [2.104, 8.167, 24.121], [5.602, 9.418, 22.54], [2.104, 1.448, 22.734], [8.907, 9.186, 20.352], [2.055, 4.43, 20.516], [5.604, 4.17, 22.539], [7.354, 1.767, 24.551], [7.354, 9.458, 24.496], [5.603, 8.164, 24.124], [2.211, 4.918, 16.364], [9.103, 1.448, 22.734], [3.852, 0.331, 23.025], [5.55, 9.645, 20.31], [2.102, 6.697, 22.733], [11.016, 1.196, 19.026], [10.852, 5.582, 23.025], [5.604, 2.916, 24.123], [7.455, 5.571, 16.628], [2.025, -0.281, 18.552], [4.645, 3.514, 13.5], [5.009, 2.656, 20.305], [4.862, 2.434, 10.528], [1.62, 5.958, 10.908], [9.651, 4.286, 15.799], [7.3, 3.8, 14.123], [2.761, 7.72, 15.244], [1.537, 1.669, 15.259], [6.545, 6.398, 14.959], [1.092, 7.872, 17.331], [9.216, 8.848, 16.403], [2.677, 0.061, 14.569], [9.564, 4.735, 13.806], [7.349, 1.9, 15.086], [1.959, 2.628, 19.664], [5.636, 6.295, 19.275], [3.1, 0.222, 11.046], [9.29, 4.987, 18.41], [8.744, 7.277, 13.946], [10.94, 0.092, 20.811]]}, "run_times": ["melt and quench of 2 cells with the learned potential PET-MAD, 64 runs (166 atoms): 2,063 to 6,003 s each on 4 vCPUs (AMD EPYC, Intel Xeon).", "r²SCAN relaxation, 128 runs (166 atoms): 557 to 3,109 s each on 16 vCPUs (AMD EPYC, Intel Xeon).", "HSE06 single point, 4 runs (166 atoms): 847 to 1,569 s each on 16 vCPUs (AMD EPYC, Intel Xeon)."]}